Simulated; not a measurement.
{"formula": "BaTiO3", "space_group": "C222_1", "property": "effective masses", "method": {"name": "r²SCAN without spin–orbit coupling or phonons, as the bare bands' conductivity masses, averaged over each edge's carriers at 300 K", "program": "The DFT code and BoltzTraP2 26.3.1", "known_error": "In our tests against HSE06 with spin–orbit coupling, r²SCAN's mean masses were 8% off for the electrons of 12 semiconductors and 13% off for the holes of nine, which were mostly too light."}, "notes": ["A carrier's mass is the harmonic mean over directions.", "The distance to the next band is the least at one k-point, among the states within 0.1 eV of the edge.", "A density-of-states mass gives the effective density of states at 300 K, and can lie under the conductivity mass where a band isn't parabolic.", "The remaining notes are on the crystal's structure and ground state.", "The crystal lies 6 meV per atom above another structure of this formula, a measured one (COD 9016624) in space group R3m.", "A real form can lie above another if it is made at high pressure or temperature. DFT can also misrank two forms, as r²SCAN puts rutile above anatase, and hcp Co above bcc.", "The gap in r²SCAN is typically 20 to 30% too narrow, by our tests."], "structure": {"cell": {"a": 5.764, "b": 9.914, "c": 13.987}, "sites": [["Ba", "4b", 0, 0.0009, 0.25], ["Ba", "8c", 0.0146, 0.3343, 0.0966], ["Ti", "4a", 0.0271, 0, 0], ["Ti", "8c", 0.0237, 0.3314, 0.8461], ["O", "4b", 0, 0.5208, 0.25], ["O", "8c", 0.0004, 0.1644, 0.9196], ["O", "8c", 0.2244, 0.2557, 0.7532], ["O", "8c", 0.2473, 0.0822, 0.0806], ["O", "8c", 0.2489, 0.0844, 0.4191]], "relaxed_in": "r²SCAN", "starting_structure": "a calculated one from the Materials Project"}, "values": {"electron_mass_mₑ": 0.93, "electron_masses_by_direction_mₑ": {"along b": 0.77, "along a": 1.0, "along c": 1.1}, "electron_density_of_states_mass_mₑ": 0.87, "effective_density_of_conduction_states_at_300_K_per_cm3": 2.1e+19, "conduction_bottom_at": "Γ", "distance_to_the_next_conduction_band_eV": 0.16, "hole_mass_mₑ": 2.6, "hole_masses_by_direction_mₑ": {"along b": 2.3, "along a": 2.3, "along c": 3.5}, "hole_density_of_states_mass_mₑ": 2.3, "effective_density_of_valence_states_at_300_K_per_cm3": 8.9e+19, "valence_top_at": "Γ", "distance_to_the_next_valence_band_eV": 0.0}, "measured": ["Measured on BaTiO3 (phase not stated): electron mass 10 m_e (smallest effective mass, slightly oxygen-deficient).", "Measured on BaTiO3 (P4mm): electron mass 6.5 m_e.", "Measured on BaTiO3 (P4mm): electron mass 6.5 m_e (n-type)."], "ground_state": {"method": "r²SCAN", "program": "dft", "energy_above_hull_meV_per_atom": 6, "magnetic_order": "none"}, "run_times": {"this_property": ["r²SCAN single point with band energies, 6 runs (30 atoms, 24 k-points): from 17 s (bands at 32 k-points) to 72 s (bands at 320 k-points) on 16 vCPUs (AMD EPYC), summing to 4.2 min.", "BoltzTraP2, band interpolation and Boltzmann transport (30 atoms, 15 bands, 278 irreducible k-points): 13 s on 4 vCPUs (AMD EPYC).", "Together these used 69 vCPU-minutes."]}}